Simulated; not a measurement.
{"formula": "MgGa12Al6", "space_group": "R-3m", "property": "Bader charges", "method": {"name": "r²SCAN, with Bader's analysis of the density", "program": "our DFT code", "known_error": "In our tests on over 100 crystals, our DFT code's and VASP's mean charges of an element differed by 0.01 e in the median, and by about 0.3 e at most, in perchlorates, where our DFT code's match a calculation with all the electrons."}, "notes": ["Sites are numbered by element in the order of the structure's list, and are given only where an element's atoms differ by 0.05 e or more.", "A Bader charge is not an oxidation state: in a salt it's usually smaller, and in an alloy it also counts how the atoms share the space.", "Our own script averages the atoms' charges, and gives any maximum of the density on a bond between two like atoms of a non-metal or metalloid to those atoms.", "Electrons between the atoms, as in an electride, count as an atom's unless the density has a maximum there."], "values": {"mean_charges_e": {"Mg": 1.45, "Ga": -0.59, "Al": 0.95}, "charges_of_unlike_sites_e": {"Ga1": -0.51, "Ga2": -0.68}, "mean_basin_volumes_Å3": {"Mg": 9.3, "Ga": 22.0, "Al": 12.5}}, "structure": {"cell": {"a": 11.937, "c": 8.475}, "sites": [["Mg", "3a", 0, 0, 0], ["Ga", "18g", 0.3892, 0, 0.5], ["Ga", "18h", 0.0801, 0.9199, 0.2729], ["Al", "18h", 0.1327, 0.8673, 0.5625]], "relaxed_in": "r²SCAN", "starting_structure": "a calculated one from the Alexandria database"}, "ground_state": {"method": "r²SCAN", "program": "our DFT code", "energy_above_hull_meV_per_atom": 100, "magnetic_order": "none"}, "run_times": {"this_property": ["Our DFT code, r²SCAN single point with Bader charges (19 atoms, 7×7×7 k-mesh): 19 s on 16 vCPUs (Intel Xeon)."]}}